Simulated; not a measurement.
{"formula": "SrBi2O6", "space_group": "P-31m", "property": "the gap and the moments in a hybrid functional", "method": {"name": "a hybrid functional, starting from the crystal as relaxed in r²SCAN", "program": "dft", "settings": {"hybrid": "r2SCAN0"}, "run_in": "r²SCAN0", "as_run": ["The DFT code calculated the crystal as relaxed in r²SCAN, with no atom moved, in r²SCAN0, which has 25% exact exchange at every range, with the rest of exchange and correlation from r²SCAN."], "in_general": "Bands and any moments are made self-consistent in the hybrid from the ground state's magnetic order, with atoms held and without spin–orbit coupling. The less a crystal screens, the more exact exchange it needs. In our tests against 125 nonmagnetic solids' measured gaps, HSE06 was mostly nearer where PBE0 gave under 5 eV, which averaged 0.5 too wide. PBE0 was nearer above. Beyond 6.5 eV both fell short. The DFT code gives the levels and the moments, and our own scripts find the band edges among them."}, "notes": ["The DFT code calculated the crystal as relaxed in r²SCAN, with no atom moved, in r²SCAN0, which has 25% exact exchange at every range, with the rest of exchange and correlation from r²SCAN."], "values": {"band_gap_by_r²SCAN0_in_eV": 3.75}, "structure": {"cell": {"a": 5.571, "c": 5.369}, "sites": [["Sr", "1a", 0, 0, 0], ["Bi", "2d", "1/3", "2/3", 0.5], ["O", "6k", 0.3706, 0, 0.2831]], "relaxed_in": "r²SCAN", "starting_structure": "a measured one from the Crystallography Open Database"}, "notes_on_the_results": {"notes": ["Band gap (r²SCAN0): 3.75 eV, indirect, from a point near k = (0.33, 0.33, 0.24) to Γ. The least direct gap is 3.87 eV, at Γ. r²SCAN's own gap is 1.77 eV, and its least direct gap is 2.02 eV. Here k is in the reciprocal axes of the conventional cell."]}, "run_times": {"this_calculation": ["r²SCAN0 single point with band energies (9 atoms, 80 k-points, bands at 3 k-points): 19 s on 16 vCPUs (AMD EPYC)."]}}